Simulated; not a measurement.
{"material": "amorphous SrTiO₃", "defect": "interstitial O", "method": "These results are calculated by density functional theory, in the hybrid HSE06 unless a key names another functional. The film is modelled by 6 periodic cells, with no surface, which were chosen from 8 for a low energy and a wide gap. First the learned potential PET-MAD-S 1.6 quenched them from the melt at about 60 K/ps, with springs to keep hot anions from pairing. r²SCAN then aged each by keeping whichever of over 100 local disturbances lowered it, and r²SCAN+rVV10 relaxed it to zero stress. Plain r²SCAN then relaxed its atoms once more. Each site is a random hollow of a cell. The film only relaxes about the defect, and isn't melted or annealed with it. The search can move the defect by a bond or more, and to another place at each charge. Our plane-wave PAW DFT code relaxed each charge at fixed volume and spin, first in r²SCAN (500 eV) from distorted starts and from the neighbouring charges' structures, and then in HSE06 (450 eV) from the best of those, at Γ. Spin–orbit coupling and zero-point motion are left out. Charged cells have Kumagai and Oba's correction, and vertical levels that of Gake et al., both in our own code, with the film's dielectric constants from perturbation theory in r²SCAN, at Γ in one to three of its cells.", "known_error": "In our tests, mostly on vacancies, H and main-group guests in oxides and nitrides, a site's thermodynamic level in HSE06 moved by 0.05 eV in VASP at the same structures (root mean square), by 0.2 in a cell four times as large, and by 0.2 with 60% more starts, which moved a mean of six sites by 0.1. Most hardly moved, and a few by 1 eV or more. Those starts moved HSE06's vertical levels by 0.4 eV, and formation energies in both HSE06 and r²SCAN by 0.2, apart from two sites in Si₃N₄. Where we compared them, HSE06's gaps of such cells lay from about 1.5 eV under measured ones (SiO₂ and AlN) to about 1 over (Nb₂O₅), so whether a level near an edge is in a real film's gap isn't settled.", "check_against_measurements": "In HSE06, eleven vertical levels in amorphous oxides were 0.9 eV from measured absorption, photoemission and detrapping energies (root mean square), which misses our bar of 0.6, though an absorption also has the attraction that these leave out. The error in a change was 1.2 eV, against 2.1 for predicting none. HSE06's thermodynamic levels in two silicate glasses failed against redox potentials in melts: under 80% of pairs were in order, and changes were worse than predicting none. A melt compensates each charge and these cells don't, and the errors follow the defect's charge, by about 1 eV for each unit.", "definitions": "A level is the Fermi level at which two relaxed charges are equal in energy, whatever barrier lies between them. A vertical level keeps the atoms of its first charge, and has no attraction between electron and hole. Each method's edges are its own highest filled and lowest empty levels of the same cell with nothing added. They can be tail states, and they and the film's own traps can lie on the miscoordinated atoms that a fast quench leaves. U is the level at which a charge gains an electron less that at which it loses one. It is given only at sites where every carrier is on or beside the defect, so its mean needn't be the difference of the mean levels. A carrier counts as spread if under about half of it lies in a sphere of 15 atoms' volume. So small a cell can't hold a shallow, hydrogen-like state. A state with no unpaired electron is spin-restricted. Each method has its own state of each charge, which is the lowest that it found, except that one with a spread carrier has to be 0.7 eV lower to count, and one with a carrier trapped elsewhere 0.5 eV. Charges that weren't tried can be lower, as the film itself can trap further carriers. A bond is any contact within 0.45 Å of the covalent radii's sum that no third atom bridges at over 80°. Formation energies have the Fermi level at the method's own valence edge, and exchange atoms with O₂ molecules. They leave out what the glass itself gained, where undoing the defect shows a gain. An atom's spin or share is that in its Voronoi cell.", "charges_tried": ["+1", "0", "−1", "−2"], "site": "6 of 6", "place_angstrom": [9.59, 5.78, 9.23], "the_host_cells_atoms_by_number_of_bonds_in_r2scan": {"O": {"3": 15, "4": 42, "5": 6}, "Sr": {"6": 11, "7": 8, "8": 1, "9": 1}, "Ti": {"4": 4, "5": 14, "6": 3}}, "structure_before_relaxing_made_from_the_r2scan_host": {"lattice_angstrom": [[11.464, -0.147, -0.447], [-0.154, 11.948, -0.421], [-0.447, -0.413, 11.428]], "positions_angstrom": {"O1": [4.31, 3.38, 9.36], "O2": [9.69, 2.87, 1.45], "O3": [8.08, 9.52, 4.26], "O4": [0.43, 6.87, 7.25], "O5": [6.58, 5.36, 3.87], "O6": [7.07, 0.87, 1.46], "O7": [7.52, 3.92, 6.36], "O8": [5.19, -0.93, 2.92], "O9": [7.19, 2.65, 3.82], "O10": [8.88, 6.12, 5.21], "O11": [7.05, 2.69, 9.05], "O12": [3.0, 1.27, 5.42], "O13": [4.78, 1.73, 2.46], "O14": [0.93, 8.01, 1.34], "O15": [8.18, -0.38, 10.66], "O16": [4.66, 0.26, 7.65], "O17": [10.14, 4.43, 7.77], "O18": [1.79, -0.39, 3.72], "O19": [7.83, 6.13, 10.12], "O20": [3.42, 10.36, 5.35], "O21": [0.75, 3.83, 2.87], "O22": [0.67, 9.39, 8.2], "O23": [5.13, 7.46, 9.71], "O24": [3.5, 4.39, 2.93], "O25": [7.54, 9.97, 1.96], "O26": [10.21, 2.98, 10.03], "O27": [7.76, 8.87, 10.9], "O28": [2.24, 0.09, 9.33], "O29": [3.18, 11.22, 0.6], "O30": [6.79, 10.86, 7.37], "O31": [3.06, 5.73, 0.04], "O32": [0.88, 8.82, 4.51], "O33": [1.3, 3.81, 8.76], "O34": [4.83, 3.07, 6.74], "O35": [3.97, 6.83, 6.81], "O36": [10.84, 1.75, 5.72], "O37": [5.46, 8.34, 3.36], "O38": [3.59, 8.27, 0.69], "O39": [1.95, 7.58, 9.74], "O40": [10.67, 0.25, 8.13], "O41": [9.93, 7.79, 8.66], "O42": [2.42, 6.94, 3.24], "O43": [9.62, 3.89, 3.94], "O44": [1.74, 13.85, 0.25], "O45": [2.19, 4.71, 5.31], "O46": [6.28, 3.77, 1.0], "O47": [10.16, 11.2, 3.99], "O48": [0.96, -0.41, 6.83], "O49": [0.28, 11.16, 10.4], "O50": [0.02, 6.1, 3.89], "O51": [5.96, 10.94, -0.27], "O52": [9.46, 11.41, 1.33], "O53": [9.42, 10.22, 6.47], "O54": [11.48, 5.94, 9.88], "O55": [5.78, 5.48, 8.02], "O56": [9.65, 5.66, 1.39], "O57": [6.95, 8.0, 7.32], "O58": [5.99, 10.86, 4.99], "O59": [8.29, 12.49, 5.51], "O60": [6.77, 7.04, 0.91], "O61": [4.46, 1.14, -0.2], "O62": [4.41, 9.28, 7.78], "O63": [10.13, 8.52, 2.48], "Sr64": [3.89, 3.49, 0.31], "Sr65": [10.22, 7.59, -0.14], "Sr66": [6.01, 0.56, 9.74], "Sr67": [2.36, 1.96, 3.14], "Sr68": [8.29, 5.99, 7.67], "Sr69": [3.59, 9.28, 10.15], "Sr70": [4.72, 6.38, 1.99], "Sr71": [8.01, 7.13, 2.96], "Sr72": [2.77, 2.01, 7.79], "Sr73": [3.09, 5.48, 8.91], "Sr74": [3.0, 9.61, 2.59], "Sr75": [2.31, 8.43, 6.42], "Sr76": [10.79, 1.31, -0.15], "Sr77": [4.66, 5.04, 5.36], "Sr78": [9.36, 1.48, 3.55], "Sr79": [5.55, 1.36, 5.23], "Sr80": [10.24, 8.23, 5.43], "Sr81": [8.5, 9.7, 8.68], "Sr82": [-0.11, 4.65, 6.13], "Sr83": [9.02, 2.29, 7.72], "Sr84": [8.36, 4.29, -0.25], "Ti85": [6.25, 9.88, 3.34], "Ti86": [-0.22, 4.34, 9.6], "Ti87": [1.97, 5.11, 3.6], "Ti88": [6.66, 7.31, 10.78], "Ti89": [2.22, 7.31, 0.08], "Ti90": [5.35, 7.49, 7.83], "Ti91": [0.61, 7.66, 3.21], "Ti92": [0.2, 7.6, 8.84], "Ti93": [10.5, 12.01, 5.73], "Ti94": [10.42, 4.31, 2.32], "Ti95": [2.57, 0.51, -0.16], "Ti96": [5.1, 0.06, 1.31], "Ti97": [4.94, 10.64, 6.63], "Ti98": [9.34, 10.14, 2.73], "Ti99": [2.25, -0.34, 5.41], "Ti100": [7.82, 10.8, 5.8], "Ti101": [5.7, 3.65, 8.21], "Ti102": [0.48, 11.2, 8.55], "Ti103": [7.86, 11.07, 0.25], "Ti104": [7.96, 4.55, 4.74], "Ti105": [6.44, 2.46, 2.19], "O106": [9.59, 5.78, 9.23]}}, "gap_in_hse06_ev": 4.64, "gap_in_r2scan_ev": 3.29, "levels": [{"charges": "+1/0", "above_valence_edge_in_hse06_ev": 0.97, "below_conduction_edge_in_hse06_ev": 3.67, "above_valence_edge_in_r2scan_ev": 0.18}, {"charges": "0/−1", "above_valence_edge_in_hse06_ev": 2.65, "below_conduction_edge_in_hse06_ev": 1.99, "above_valence_edge_in_r2scan_ev": 1.62}, {"charges": "−1/−2", "above_valence_edge_in_hse06_ev": 1.71, "below_conduction_edge_in_hse06_ev": 2.93, "above_valence_edge_in_r2scan_ev": 1.05}, {"charges": "0/−2", "above_valence_edge_in_hse06_ev": 2.18, "below_conduction_edge_in_hse06_ev": 2.46, "above_valence_edge_in_r2scan_ev": 1.34}], "vertical_levels": [{"from_charge": "+1", "to_charge": "0", "above_valence_edge_in_hse06_ev": 2.89, "below_conduction_edge_in_hse06_ev": 1.75}, {"from_charge": "−1", "to_charge": "−2", "above_valence_edge_in_hse06_ev": 4.01, "below_conduction_edge_in_hse06_ev": 0.63}, {"from_charge": "−2", "to_charge": "−1", "above_valence_edge_in_hse06_ev": 0.24, "below_conduction_edge_in_hse06_ev": 4.4}], "u_by_charge_in_hse06_ev": {"0": 1.68, "−1": -0.93}, "states_in_hse06": [{"charge": "+1", "unpaired_electrons": 1, "carriers": "on or beside the defect", "lowest_of_the_charges_tried_at_fermi_levels": "below 0.97 eV", "formation_energy_in_hse06_ev": -0.61, "formation_energy_in_r2scan_ev": 0.05, "correction_included_in_hse06_ev": 0.17, "bonds_of_the_added_O": "O at 1.31, Ti at 2.04 Å", "O_atoms_that_moved_over_1.2_angstrom_and_may_have_moved_the_defect": 1, "new_bonds_between_anions": ["O26–O106 at 1.31 Å"], "atoms_with_most_spin": [{"atom": "O106", "spin": 0.54}, {"atom": "O26", "spin": 0.46, "from_the_added_atom_angstrom": 1.3, "bonds": "O at 1.31, Ti at 2.07, Sr at 2.62, Sr at 3.01 Å"}], "other_minima": [{"uncorrected_energy_over_this_in_hse06_ev": 0.1, "unpaired_electrons": 1}], "unpaired_electrons_tried_in_either_method": [1, 3], "starts": {"HSE06": 2, "r²SCAN": 24}, "largest_force_ev_per_angstrom": 0.022, "relaxed_positions_of_atoms_that_moved_over_0.15_angstrom": {"O17": [10.21, 4.33, 7.91], "O26": [10.7, 2.66, 10.05], "O28": [2.17, 0.25, 9.35], "O33": [1.47, 4.02, 8.67], "O41": [10.01, 7.9, 8.76], "O46": [6.15, 3.78, 1.11], "O60": [6.79, 6.89, 0.85], "Sr73": [3.34, 5.56, 9.02], "Sr76": [10.74, 0.99, 0.15], "Sr84": [8.08, 4.47, -0.09], "Ti86": [0.04, 4.47, 9.56], "O106": [11.17, 3.49, 10.94]}}, {"charge": "0", "unpaired_electrons": 0, "carriers": "on or beside the defect", "lowest_of_the_charges_tried_at_fermi_levels": "above 0.97 eV and below 2.18 eV", "formation_energy_in_hse06_ev": 0.35, "formation_energy_in_r2scan_ev": 0.24, "bonds_of_the_added_O": "O at 1.46, Ti at 1.99, Sr at 2.50, Sr at 2.50 Å", "O_atoms_that_moved_over_1.2_angstrom_and_may_have_moved_the_defect": 1, "new_bonds_between_anions": ["O56–O106 at 1.46 Å"], "other_minima": [{"uncorrected_energy_over_this_in_hse06_ev": 0.12, "unpaired_electrons": 0}, {"uncorrected_energy_over_this_in_hse06_ev": 0.19, "unpaired_electrons": 0}], "unpaired_electrons_tried_in_either_method": [0, 2], "starts": {"HSE06": 4, "r²SCAN": 35}, "largest_force_ev_per_angstrom": 0.014, "relaxed_positions_of_atoms_that_moved_over_0.15_angstrom": {"O2": [9.81, 2.79, 1.51], "O21": [0.77, 3.71, 3.13], "O45": [2.22, 4.86, 5.39], "O56": [10.35, 5.5, 0.91], "Sr71": [7.82, 7.2, 3.07], "Ti94": [10.49, 4.19, 2.39], "O106": [8.72, 5.13, 13.19]}}, {"charge": "−1", "unpaired_electrons": 1, "carriers": "on or beside the defect", "formation_energy_in_hse06_ev": 3.0, "formation_energy_in_r2scan_ev": 1.86, "correction_included_in_hse06_ev": 0.06, "bonds_of_the_added_O": "Ti at 1.81, Sr at 2.47, Sr at 2.52, Sr at 2.60 Å", "O_atoms_that_moved_over_1.2_angstrom_and_may_have_moved_the_defect": 2, "atoms_with_most_spin": [{"atom": "O56", "spin": 0.63, "from_the_added_atom_angstrom": 2.9, "bonds": "Ti at 1.94, Ti at 2.08 Å"}, {"atom": "O21", "spin": 0.4, "from_the_added_atom_angstrom": 3.8, "bonds": "Ti at 1.99, Ti at 2.10, Sr at 2.44, Sr at 2.74 Å"}], "unpaired_electrons_tried_in_either_method": [1], "starts": {"HSE06": 1, "r²SCAN": 29}, "largest_force_ev_per_angstrom": 0.016, "relaxed_positions_of_atoms_that_moved_over_0.15_angstrom": {"O21": [0.65, 3.56, 3.62], "O45": [2.22, 4.95, 5.35], "O50": [-0.07, 6.23, 4.01], "O56": [12.24, 4.65, 1.44], "Sr78": [9.48, 1.6, 3.55], "O106": [9.12, 5.3, 12.84]}}, {"charge": "−2", "unpaired_electrons": 0, "lowest_of_the_charges_tried_at_fermi_levels": "above 2.18 eV", "formation_energy_in_hse06_ev": 4.72, "formation_energy_in_r2scan_ev": 2.91, "correction_included_in_hse06_ev": 0.25, "bonds_of_the_added_O": "Ti at 1.82, Sr at 2.44, Sr at 2.54, Sr at 2.55 Å", "O_atoms_that_moved_over_1.2_angstrom_and_may_have_moved_the_defect": 2, "unpaired_electrons_tried_in_either_method": [0, 2], "starts": {"HSE06": 2, "r²SCAN": 16}, "largest_force_ev_per_angstrom": 0.026, "relaxed_positions_of_atoms_that_moved_over_0.15_angstrom": {"O2": [10.05, 3.06, 1.44], "O9": [7.31, 2.5, 3.77], "O10": [8.69, 6.22, 5.28], "O12": [3.08, 1.18, 5.53], "O14": [0.93, 8.14, 1.27], "O20": [3.35, 10.23, 5.48], "O21": [0.75, 3.62, 3.77], "O22": [0.71, 9.46, 8.36], "O25": [7.42, 10.11, 1.92], "O28": [2.17, 0.23, 9.34], "O32": [0.85, 8.86, 4.23], "O35": [4.25, 6.84, 6.75], "O40": [10.56, 0.13, 8.14], "O43": [9.61, 4.06, 3.94], "O45": [2.31, 5.21, 5.38], "O50": [-0.2, 6.36, 4.21], "O53": [9.39, 10.14, 6.35], "O56": [12.21, 5.4, 1.62], "O57": [7.07, 7.98, 7.52], "O63": [9.93, 8.65, 2.37], "Sr74": [2.77, 9.67, 2.44], "Sr75": [2.37, 7.83, 5.82], "Sr78": [9.66, 1.69, 3.51], "Sr79": [5.81, 1.41, 5.39], "Sr80": [10.3, 8.14, 5.21], "Sr82": [0.03, 4.61, 6.07], "Ti91": [0.66, 7.51, 3.08], "Ti94": [10.62, 4.59, 2.32], "Ti98": [9.21, 10.22, 2.69], "O106": [9.05, 5.34, 12.93]}}]}